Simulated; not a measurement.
{"formula": "InCrMo2O8", "space_group": "P-3m1", "property": "phonon spectrum", "method": {"name": "harmonic phonons by finite displacements in r²SCAN+U", "program": "Our DFT code for the forces and phonopy 4.13 for the interpolation, with our own scripts for the force constants and sums", "known_error": "In our tests of r²SCAN, 11 of 136 crystals with a measured structure had an imaginary mode, and in 7 crystals whose lowest mode was at 20i to 73i cm⁻¹, VASP's lay within 9 cm⁻¹ of it."}, "notes": ["The force constants are from frozen waves at 6 distinct wavevectors, on a superlattice that is at least 11 Å across.", "Its magnetic state has less symmetry than its space group, as has any distortion that comes with it, which can split modes, and where it makes two kinds of one named point, the softer is listed.", "The LO–TO splitting is from Born charges and ε∞ found by perturbation theory in our DFT code with PBEsol+U, on the crystal as relaxed in PBEsol+U, with a U of 2.8 eV on Cr and 4.38 eV on Mo, so the longitudinal modes and the highest frequency are less sure than the rest.", "The zone's boundary is listed only where a wave doubles the cell.", "A negative frequency is an imaginary one.", "The remaining notes are on the crystal's structure and ground state.", "In our tests on oxides, the gap in r²SCAN with a U missed measured ones by 0.5 eV on average, and was about as often too wide as too narrow.", "r²SCAN+U can choose the wrong magnetic order, or give one to a crystal that really has none."], "caution": "Some of these results are doubtful; see the notes after them.", "values": {"has_imaginary_modes": true, "most_imaginary_frequency_cm-1": -45, "most_imaginary_at": "M", "highest_frequency_cm-1": 991, "optical_frequencies_at_gamma_cm-1": [-5, 33, 33, 35, 36, 50, 151, 151, 160, 165, 165, 170, 267, 277, 277, 327, 329, 340, 341, 346, 346, 353, 372, 373, 385, 808, 808, 832, 832, 878, 938, 966, 982], "frequencies_at_zone_boundary_cm-1": {"M": [-45, -9, 24, 40, 49, 74, 119, 130, 131, 156, 162, 165, 192, 199, 222, 257, 264, 267, 277, 284, 320, 321, 339, 351, 376, 379, 383, 398, 810, 826, 834, 894, 896, 960, 962, 990], "A": [-31, -30, -7, 39, 39, 40, 40, 52, 77, 137, 137, 159, 170, 178, 178, 266, 282, 283, 331, 332, 332, 333, 338, 339, 344, 378, 378, 428, 810, 810, 830, 831, 939, 945, 970, 980], "L": [-26, 34, 43, 49, 63, 70, 114, 128, 147, 152, 156, 168, 182, 184, 224, 256, 265, 275, 277, 280, 319, 325, 343, 350, 363, 379, 383, 405, 811, 832, 837, 890, 896, 958, 963, 978]}, "dispersion_cm-1": {"(ζ, 0, 0)": {"ζ = 0": [-5, 0, 0, 0, 33, 35, 36, 49, 50, 151, 151, 160, 165, 165, 170, 267, 277, 287, 328, 340, 341, 343, 346, 346, 353, 373, 385, 386, 808, 832, 833, 878, 936, 938, 966, 982], "ζ = 1/4*": [-9, 8, 28, 38, 44, 56, 94, 97, 108, 142, 149, 157, 174, 174, 193, 265, 273, 286, 309, 312, 328, 334, 342, 348, 357, 380, 383, 398, 809, 829, 834, 884, 913, 953, 965, 987], "ζ = 1/2": [-45, -9, 24, 40, 49, 74, 119, 130, 131, 156, 162, 165, 192, 199, 222, 257, 264, 267, 277, 284, 320, 321, 339, 351, 376, 379, 383, 398, 810, 826, 834, 894, 896, 960, 962, 990]}, "(ζ, ζ, 0)": {"ζ = 0": [-5, 0, 0, 0, 33, 35, 36, 49, 50, 151, 151, 160, 165, 165, 170, 267, 277, 287, 327, 340, 341, 344, 346, 346, 353, 372, 385, 387, 808, 832, 833, 878, 937, 938, 966, 982], "ζ = 1/3*": [-59, 34, 35, 46, 114, 115, 122, 123, 127, 145, 150, 163, 193, 202, 203, 257, 269, 270, 273, 310, 310, 314, 332, 334, 377, 389, 391, 393, 819, 825, 826, 894, 896, 958, 963, 989], "ζ = 1/2": [-45, -9, 24, 40, 49, 74, 119, 130, 131, 156, 162, 165, 192, 199, 222, 257, 264, 267, 277, 284, 320, 321, 339, 351, 376, 379, 383, 398, 810, 826, 834, 894, 896, 960, 962, 990]}, "(0, 0, ζ)": {"ζ = 0": [-5, 0, 0, 0, 33, 33, 35, 36, 87, 151, 151, 160, 165, 165, 170, 267, 277, 277, 327, 329, 340, 341, 346, 346, 353, 372, 373, 417, 808, 808, 832, 833, 938, 939, 968, 982], "ζ = 1/4*": [-13, -13, -6, 25, 25, 34, 42, 42, 83, 143, 143, 159, 170, 172, 173, 267, 280, 280, 328, 329, 339, 340, 340, 341, 348, 375, 376, 423, 809, 809, 831, 832, 938, 942, 969, 981], "ζ = 1/2": [-31, -30, -7, 39, 39, 40, 40, 52, 77, 137, 137, 159, 170, 178, 178, 266, 282, 283, 331, 332, 332, 333, 338, 339, 344, 378, 378, 428, 810, 810, 830, 831, 939, 945, 970, 980]}}, "density_of_states": {"bin_width_cm-1": 50, "percent_of_modes": [9, 7, 9, 12, 2, 12, 14, 9, 2, 0, 0, 0, 0, 0, 0, 0, 9, 3, 2, 8], "percent_imaginary": 2.0}, "mean_frequency_cm-1": null, "zero_point_energy_meV_per_atom": null, "vibrational_entropy_J_per_K_mol_atoms": null, "isochoric_heat_capacity_J_per_K_mol_atoms": null}, "structure": {"cell": {"a": 5.669, "c": 7.193}, "sites": [["In", "1a", 0, 0, 0], ["Cr", "1b", 0, 0, 0.5], ["Mo", "2d", "1/3", "2/3", 0.2629], ["O", "2d", "1/3", "2/3", 0.0234], ["O", "6i", 0.1608, 0.8392, 0.3389]], "relaxed_in": "r²SCAN+U (U = 1 eV on Cr and 2.7 eV on Mo)", "starting_structure": "a calculated one from the Open Quantum Materials Database"}, "ground_state": {"method": "r²SCAN+U", "program": "our DFT code", "energy_above_hull_meV_per_atom": 168, "magnetic_order": "antiferromagnetic"}, "notes_on_the_results": {"notes": ["There are imaginary modes at 6 of the 6 wavevectors that were calculated. The lowest calculated mode is 45i cm⁻¹ at M. It has 56% of its kinetic energy on O and 27% on In. O moves furthest. So the crystal would distort at 0 K, unless zero-point motion prevents it. Heat can make such a structure stable, which harmonic phonons can't show. The interpolation between the waves goes down to 59i cm⁻¹, which may be its own error.", "The optical frequencies at Γ are without the shift of the longitudinal modes, which takes none above the highest.", "The sums over the modes don't count as values, since they need every mode to be real. With every imaginary mode, which is 2.0% of all, taken as a real one of the same size, the sums over the zone give a mean frequency of 363 cm⁻¹, a zero-point energy of 67.5 meV per atom, and at 298 K an entropy of 25.9 and a heat capacity of 18.8 J/(K·mol of atoms). The lowest gap in the spectrum runs from 224 to 256 cm⁻¹.", "The forces are those of its calculated antiferromagnetic order at 0 K.", "The dispersion's lines are in the reciprocal axes of the conventional cell, and run from Γ up to the wave that doubles the primitive cell. A point with * is interpolated, which is least sure for the lowest branches, and can make a real mode imaginary. At ζ = 0 the longitudinal modes have their shift for that direction. A mode with * that lies below the lowest calculated one may be the interpolation's own error. The moments make some equivalent directions unlike. Each line is only one of those, and its indices don't say which. Here the interpolation may well make the lowest modes too soft."]}, "run_times": {"this_property": ["Our DFT code, r²SCAN+U single point, 101 runs (spin-polarised): from 31 s (24 atoms, 64 k-points) to 61 s (48 atoms, 32 k-points) on 16 vCPUs, summing to 75 min.", "Our DFT code, PBEsol+U single point (24 atoms, 24 k-points, spin-polarised): 15 s on 4 vCPUs (AMD EPYC).", "Our DFT code, PBEsol+U relaxation, 2 runs (24 atoms, spin-polarised): 13 s (24 k-points, 6 steps) and 18 s (108 k-points, 2 steps) on 16 vCPUs (AMD EPYC).", "Our DFT code, PBEsol+U single point with band energies, 2 runs (24 atoms, 108 k-points, spin-polarised): 22 s (bands at 31 k-points) and 28 s (bands at 74 k-points) on 16 vCPUs (AMD EPYC).", "Our DFT code, PBEsol+U DFPT permittivity and Born charges with their ground state (24 atoms, 45 k-points, further k-points of its own for the field's response, spin-polarised): 41 s on 16 vCPUs (AMD EPYC).", "phonopy, phonon spectrum and thermal properties from given force constants (12 atoms): 4 s on 4 vCPUs (AMD EPYC).", "phonopy, phonon density of states from given force constants (12 atoms): 3 s on 4 vCPUs (AMD EPYC).", "phonopy, phonon dispersion from given force constants (12 atoms): 2 s on 4 vCPUs (AMD EPYC).", "Together these used 21 vCPU-hours."]}}